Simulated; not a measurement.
{"material": "amorphous As₄₄Ga₂₀Se₃₆", "nominal_atomic_percent": {"As": 44.0, "Ga": 20.0, "Se": 36.0}, "how_its_cells_were_made": "A learned potential (a NEP) cooled 6 melts of about 100 atoms (starting temperature 1200 K) at 0.7 K/ps, under 0.3 GPa, and another, PET-MAD, annealed them. VASP, in r²SCAN+rVV10 without spin, then relaxed each glass's atoms and volume at 0 K. The melts were cooled under a load, which was chosen to bring six trial glasses near their measured densities. So fast a quench leaves more disorder than a real glass has, and the composition may really crystallise or unmix.", "cell": "Number 4 of 6. One cell's values scatter about the glass's.", "atoms_in_the_cell": {"As": 44, "Ga": 20, "Se": 36}, "structure": {"method": "A learned potential's quench, last relaxed in r²SCAN+rVV10 by our DFT code.", "cubic_cell_side_angstrom": 13.708, "positions_angstrom": {"As": [[7.53, 12.79, 0.11], [10.14, 2.43, 1.8], [7.59, 6.84, 12.92], [3.04, 4.2, 5.01], [2.3, 1.8, 4.97], [2.54, 5.15, 8.43], [8.04, 10.44, 9.5], [2.07, 2.75, 9.0], [1.2, 13.13, 9.56], [5.3, 10.57, 0.87], [10.48, 0.14, 8.74], [4.69, 4.95, 13.22], [2.5, 9.76, 12.72], [4.25, 12.75, 1.49], [10.86, 9.38, 11.55], [10.47, 7.02, 11.04], [8.99, 7.78, 9.25], [4.43, 4.3, 7.06], [0.2, 0.52, 2.13], [11.38, 1.48, 5.31], [9.63, 0.04, 6.44], [4.52, 0.3, 10.63], [10.12, 4.09, 12.38], [1.03, 12.92, 0.18], [8.54, 12.85, 10.17], [7.52, 4.49, 12.12], [4.47, 2.21, 9.01], [0.17, 6.25, 12.91], [5.2, 7.3, 13.68], [10.44, 9.87, 9.11], [2.02, 2.18, 2.53], [10.47, 4.81, 1.01], [0.05, 3.63, 2.92], [1.2, 5.27, 6.31], [9.86, 1.7, 13.1], [9.42, 12.16, 12.36], [7.0, 1.0, 10.79], [2.09, 11.6, 2.09], [8.44, 9.94, 11.92], [4.44, 11.33, 12.36], [3.07, 9.42, 1.37], [7.41, 1.47, 13.22], [12.8, 2.37, 0.94], [3.9, 7.96, 11.6]], "Ga": [[2.1, 2.81, 11.45], [3.82, 11.0, 7.18], [10.86, 11.81, 5.54], [12.69, 4.34, 11.63], [12.47, 6.77, 9.65], [13.1, 13.56, 7.97], [8.73, 12.17, 2.24], [7.93, 2.76, 9.12], [10.79, 7.78, 6.23], [5.17, 12.67, 3.73], [4.6, 0.46, 7.32], [6.77, 4.54, 2.62], [2.01, 7.55, 5.68], [5.5, 9.03, 4.9], [11.81, 10.79, 1.45], [8.24, 3.28, 5.26], [0.29, 9.99, 7.88], [9.19, 8.86, 3.56], [5.34, 6.33, 6.12], [13.12, 7.66, 3.09]], "Se": [[12.86, 4.48, 9.3], [2.17, 4.7, 13.02], [2.32, 12.99, 7.36], [7.79, 2.33, 2.92], [13.49, 2.1, 12.22], [3.74, 1.48, 12.56], [7.19, 2.02, 7.01], [5.81, 12.15, 7.82], [0.5, 7.65, 11.07], [10.85, 7.01, 3.9], [0.6, 9.08, 4.53], [12.49, 12.25, 13.37], [5.12, 9.79, 10.61], [9.48, 9.81, 5.83], [9.52, 6.23, 7.5], [13.16, 11.72, 6.35], [7.21, 4.95, 9.84], [4.69, 1.12, 4.91], [10.55, 3.71, 5.47], [9.51, 9.92, 1.37], [3.89, 10.85, 4.75], [2.54, 9.01, 7.75], [6.13, 8.37, 7.1], [0.92, 5.78, 2.59], [4.59, 4.25, 1.79], [8.38, 6.06, 1.42], [12.87, 7.85, 7.5], [6.91, 8.5, 3.08], [3.97, 7.21, 4.27], [11.1, 12.5, 3.15], [13.17, 1.93, 6.87], [13.11, 8.87, 1.05], [0.44, 10.92, 10.09], [10.31, 2.42, 9.39], [7.31, 5.46, 4.78], [7.47, 12.34, 4.23]]}}, "density": {"method": "The volume that VASP's r²SCAN+rVV10 gave after the learned potential's quench.", "known_error": "It was about 4% under the measured density in 32 chalcogenide glasses and films.", "g_per_cm3": 4.86}, "thermal_conductivity": {"method": "Calculated by the harmonic theory of Allen and Feldman, in r²SCAN+rVV10 without spin, by our plane-wave PAW DFT code. That relaxed the cell's atoms again at its volume, to 0.003 eV/Å, and found its force constants by perturbation theory, at 420 eV and Γ. They were interpolated to 4×4×4 wavevectors, with the long-ranged forces of the Born charges. A mode's diffusivity sums its couplings to the others by the heat flux, and we gave that sum's delta function a Gaussian's standard deviation of 0.47 meV, which is four spacings of the lower half of the modes. The modes have Bose–Einstein statistics, and the structure is frozen at every temperature. Anharmonicity, the long free paths of sound waves, any electrons' heat and a film's interfaces are left out.", "known_error": "It usually reads low, and it failed its check on changes. For about 35 chalcogenide glasses and films at room temperature, it gave a median of about 0.75 of the measured value, and 0.6 to 1.15 for eight in ten. Most bulk selenides read about 0.7, as did Ge₂Sb₂Te₅, the best-measured film, while one laboratory's films and two Te-rich glasses mostly read high. It followed the changes among bulk Ge–Ga–Se glasses, but among like tellurides it did worse than assuming none. Other temperatures are unchecked, and many such glasses soften or crystallise below 600 K.", "at_300_k_w_per_m_k": 0.198, "along_x_y_and_z_at_300_k_w_per_m_k": [0.201, 0.214, 0.18], "by_temperature_w_per_m_k": {"100 K": 0.173, "150 K": 0.187, "200 K": 0.193, "250 K": 0.197, "300 K": 0.198, "400 K": 0.2, "500 K": 0.201, "600 K": 0.202}}, "dielectric_response": {"method": "Perturbation theory in r²SCAN+rVV10 by our DFT code, on one shifted k-point, with the ions' part from the harmonic modes at Γ. One soft mode can dominate that part in a cell.", "known_error": "These weren't checked against measurements, and defect levels in a quenched cell's gap can inflate them. In 99 chalcogenide cells the electronic constant was a median 6% above that of a method in VASP, and the static one 9%. In this cell, the program warned that the k-points may be too few for this response.", "electronic_dielectric_constant": 13.9, "static_dielectric_constant": 21.2, "mean_born_charges_e": {"As": 0.3, "Ga": 2.66, "Se": -1.85}}, "run_times": ["r²SCAN+rVV10 relaxation, perturbation theory with a field and Allen–Feldman sums in our DFT code (100 atoms): 3,594 s on 16 vCPUs (AMD EPYC)."]}